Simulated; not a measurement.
{"material": "amorphous SiO₂/largely crystalline HfO₂ with an oxide layer of 75% Ce and 25% Ga", "family": "dipole layers between amorphous silica and largely crystalline hafnia", "design": {"dopant": "Ce", "codopant": "Ga", "share": 25}, "added_cations_1e14_per_cm2": {"Ce": 5.44, "Ga": 1.81}, "method": "Learned potentials made this structure. NEP89 quenched the two films, and PET-MAD relaxed them, and then, with every mass set to 25 u, melted the middle of the stack at 5000 K, held it at 3200 K for 4.5 ps, cooled it to 1400 K in 9 ps and then to 100 K, and relaxed it. r²SCAN at 500 eV (PAW, Γ point, dipole correction) then relaxed it for up to 12 steps, towards 0.12 eV/Å. Atoms tagged 0 stayed where the potentials put them, and those tagged 2 moved as one body. The undoped stacks' and crystalline oxides' values were calculated beforehand in the DFT code, with the same PAW files. A threshold shift is the vacuum step of a blank, which is the same stack with a layer of HfO₂, less this stack's.", "check_against_measurements": "This method missed its check: for six elements, differences between mean shifts were 0.32 V off, where 0.25 was allowed and predicting no change gives 0.44. That supports a large change's direction, and not its size. The other quantities are unchecked. No measured shift was compared for Ce. No measured shift was compared for Ga.", "limits": "There is no silicon channel, gate metal or fixed charge, and the layer was put at the interface by hand. The potentials have no explicit long-range electrostatics. PET-MAD's energies favour large dipoles more than r²SCAN's do, so it probably exaggerates differences between layers. The slab's free faces can set its gap. The melt's height is fixed by an assumed volume for each oxide, which the added thickness mostly repeats.", "note": "This is one small glass. Its step scatters from glass to glass by 0.6 to 1.2 V, depending on the layer, so only the mean of many is a prediction. A state's shares are as the DFT code divides it among the atoms, and another division would give other shares.", "zero_of_the_shifts": "The blank only adds HfO₂ to HfO₂, which should shift nothing, yet its vacuum step lies 0.26 ± 0.05 V from that of the stack with no layer, for an unknown cause. So the zero of these shifts is unsure by about that much, and those from the blank were mostly more negative than the measured ones.", "threshold_shift_of_all_cells_V": {"mean": -0.463, "standard_error": 0.065, "cells": 123, "mean_from_the_stack_with_no_layer": -0.201}, "r2SCAN": {"vacuum_step_hafnia_less_silica_eV": -0.522, "slab_gap_eV": 0.703, "highest_filled_state_shares": {"Si": 0.0, "O": 0.96, "Hf": 0.04, "Ga": 0.0, "Ce": 0.0}, "lowest_empty_state_shares": {"Si": 0.0, "O": 0.04, "Hf": 0.0, "Ga": 0.0, "Ce": 0.96}, "threshold_shift_V": -1.022, "largest_force_left_eV_per_angstrom": 0.075, "dopants": {"Ce": {"effective_coordination_number": 4.48, "oxygen_bond_angstrom": 2.189, "share_of_its_oxygens_on_Si": 0.46, "share_of_its_oxygens_on_Hf": 0.42}, "Ga": {"effective_coordination_number": 4.43, "oxygen_bond_angstrom": 1.882, "share_of_its_oxygens_on_Si": 0.25, "share_of_its_oxygens_on_Hf": 0.5}}, "Si_O_Si_bridges": 39, "oxygens_on_one_Si": 18, "O_O_bonds": 0}, "structure_from_the_learned_potentials": {"cell_angstrom": [10.5, 10.5, 29.0], "elements": "Si O Si Si Si O O O O Si O O Si O O O O O Si O O Si O O Si Si O Si O Si O O O O Si O O Si O Si O O O Si Si O Si Si Si O Si O O O Si O O O O O O O O Si O O O O O Si O O Hf O Hf O O O O O O Hf O O O Hf Hf O Hf O O Hf Hf Hf O O Hf O Hf O O Hf Hf Hf O Hf O O O Hf O O Hf Hf Hf O O O O O O Hf O O Hf O O O O O O O O O O Hf O O Hf Hf O O O O O O O Ga Ce O Ce Ce O O Ce O O O O Ga O Ce O O Ce O O", "tags": "00001001110001000001110011011001110110111000011011000011100110111100100022121212221221212222211121112112212222112212212112211122222111111211111111111111111111111111111", "positions_angstrom": [[8.664, 9.329, 6.096], [10.185, 8.838, 6.035], [7.684, 6.596, 5.949], [7.259, 2.282, 8.375], [1.187, 0.686, 11.072], [2.057, 10.131, 6.017], [5.978, 1.662, 7.582], [1.867, 3.693, 13.989], [7.288, 9.666, 13.405], [2.746, 2.363, 8.957], [9.453, 3.037, 5.103], [3.985, 9.291, 7.493], [4.941, 5.082, 6.123], [1.681, 9.873, 10.301], [10.035, 4.465, 7.352], [1.264, 8.725, 8.081], [8.048, 9.364, 7.616], [1.68, 3.224, 8.149], [7.469, 8.053, 8.416], [1.674, 0.492, 12.586], [3.179, 7.806, 9.501], [7.868, 8.158, 13.315], [6.226, 5.941, 5.606], [8.746, 0.332, 5.486], [5.24, 4.416, 9.09], [2.759, 7.176, 13.858], [8.416, 2.32, 7.26], [8.66, 1.803, 11.017], [4.033, 3.297, 9.323], [5.539, 1.998, 6.036], [4.389, 0.881, 5.765], [5.348, 5.46, 10.304], [0.375, 7.636, 10.282], [7.82, 1.409, 9.636], [3.386, 0.126, 6.807], [2.033, 1.976, 10.416], [0.904, 4.871, 9.869], [2.026, 5.938, 5.97], [1.34, 6.652, 14.501], [4.102, 0.062, 17.725], [6.697, 3.688, 8.946], [6.88, 1.986, 5.113], [7.811, 8.13, 5.348], [4.512, 8.522, 8.794], [0.859, 4.606, 8.266], [7.586, 1.49, 12.174], [8.87, 4.692, 11.901], [1.22, 8.806, 6.46], [9.325, 7.469, 10.802], [7.503, 4.569, 12.781], [9.922, 4.499, 5.723], [8.8, 5.603, 5.327], [1.813, 5.718, 7.571], [5.887, 7.891, 8.275], [2.97, 10.368, 13.386], [8.845, 5.931, 10.852], [8.418, 7.612, 14.713], [4.932, 5.23, 7.726], [3.539, 5.602, 5.504], [2.95, 6.434, 12.397], [9.097, 3.354, 11.0], [0.9, 5.006, 5.206], [5.121, 9.514, 9.958], [1.64, 8.426, 9.59], [8.16, 8.191, 9.873], [9.15, 8.145, 12.259], [4.967, 3.49, 5.812], [1.839, 7.519, 5.717], [8.258, 10.393, 18.195], [8.409, 1.913, 5.689], [7.998, 6.759, 7.564], [3.024, 1.074, 8.05], [6.234, 5.269, 22.372], [7.345, 3.519, 22.081], [1.871, 8.839, 18.152], [10.067, 0.017, 21.884], [5.253, 4.363, 17.938], [7.676, 1.77, 23.895], [6.033, 5.327, 20.197], [4.867, 1.766, 23.847], [10.066, 3.512, 21.879], [3.569, 0.016, 23.47], [0.514, 3.65, 18.297], [2.097, 0.016, 22.078], [7.347, 0.021, 22.082], [1.78, 1.715, 18.401], [0.982, 1.766, 22.36], [5.874, 7.129, 18.048], [0.984, 8.766, 22.363], [2.425, 8.767, 23.893], [2.424, 1.769, 23.886], [8.822, 3.516, 23.468], [0.984, 5.265, 22.361], [9.722, 3.469, 19.818], [8.633, 8.707, 20.038], [8.515, 7.303, 17.942], [6.234, 8.77, 22.37], [5.7, 10.404, 18.046], [9.866, 7.032, 19.755], [8.649, 1.726, 19.897], [4.818, 0.019, 21.887], [4.698, 3.678, 19.784], [2.062, 5.229, 18.69], [8.821, 0.019, 23.47], [7.678, 5.268, 23.897], [7.091, 8.759, 18.633], [10.119, 1.767, 23.84], [4.868, 5.268, 23.846], [2.096, 7.016, 22.079], [6.231, 1.77, 22.37], [3.481, 5.343, 20.144], [10.276, 4.885, 12.737], [3.57, 7.016, 23.471], [3.567, 3.516, 23.47], [9.759, 10.472, 19.775], [10.064, 7.015, 21.88], [4.868, 8.766, 23.843], [0.71, 5.298, 20.272], [2.425, 5.266, 23.892], [0.53, 0.062, 18.254], [5.982, 2.115, 19.858], [8.824, 7.017, 23.471], [7.678, 8.773, 23.897], [0.688, 1.774, 20.211], [2.88, 2.608, 15.446], [2.881, 3.204, 19.176], [4.816, 7.017, 21.887], [10.12, 5.265, 23.836], [4.816, 3.517, 21.888], [2.097, 3.518, 22.075], [10.12, 8.762, 23.839], [3.992, 4.001, 12.107], [0.741, 8.706, 20.111], [3.066, 7.211, 18.64], [0.845, 8.786, 16.406], [4.726, 6.93, 19.776], [8.498, 3.27, 17.899], [7.346, 7.02, 22.087], [7.171, 1.573, 18.31], [4.642, 5.208, 16.092], [1.137, 2.21, 16.44], [5.931, 8.571, 20.228], [0.638, 6.824, 18.15], [8.728, 5.27, 19.731], [3.132, 0.878, 14.611], [2.814, 4.667, 16.77], [6.586, 7.416, 12.571], [0.583, 4.917, 14.398], [7.111, 2.936, 14.681], [4.341, 0.001, 12.524], [7.302, 5.311, 17.988], [2.048, 4.406, 11.679], [6.671, 1.956, 16.387], [10.167, 5.041, 15.964], [6.186, 10.166, 11.672], [3.482, 9.306, 16.945], [10.084, 0.961, 11.0], [9.057, 2.788, 15.108], [4.655, 3.626, 14.948], [10.048, 3.265, 16.621], [3.649, 1.556, 17.16], [5.328, 5.638, 12.429], [2.734, 8.793, 13.734], [6.728, 5.058, 15.899], [10.057, 7.342, 16.093], [4.075, 6.586, 14.671], [3.018, 0.05, 19.002]]}, "structure_after_r2SCAN": {"cell_angstrom": [10.5, 10.5, 29.0], "elements": "Si O Si Si Si O O O O Si O O Si O O O O O Si O O Si O O Si Si O Si O Si O O O O Si O O Si O Si O O O Si Si O Si Si Si O Si O O O Si O O O O O O O O Si O O O O O Si O O Hf O Hf O O O O O O Hf O O O Hf Hf O Hf O O Hf Hf Hf O O Hf O Hf O O Hf Hf Hf O Hf O O O Hf O O Hf Hf Hf O O O O O O Hf O O Hf O O O O O O O O O O Hf O O Hf Hf O O O O O O O Ga Ce O Ce Ce O O Ce O O O O Ga O Ce O O Ce O O", "tags": "00001001110001000001110011011001110110111000011011000011100110111100100022121212221221212222211121112112212222112212212112211122222111111211111111111111111111111111111", "positions_angstrom": [[8.664, 9.329, 6.096], [10.185, 8.838, 6.035], [7.684, 6.596, 5.949], [7.259, 2.282, 8.375], [1.206, 0.678, 11.047], [2.057, 10.131, 6.017], [5.978, 1.662, 7.582], [1.888, 3.754, 13.93], [7.234, 9.62, 13.386], [2.754, 2.366, 8.949], [9.453, 3.037, 5.103], [3.985, 9.291, 7.493], [4.941, 5.082, 6.123], [1.726, 9.872, 10.286], [10.035, 4.465, 7.352], [1.264, 8.725, 8.081], [8.048, 9.364, 7.616], [1.68, 3.224, 8.149], [7.469, 8.053, 8.416], [1.65, 0.498, 12.574], [3.183, 7.788, 9.487], [7.847, 8.122, 13.302], [6.226, 5.941, 5.606], [8.746, 0.332, 5.486], [5.243, 4.418, 9.087], [2.799, 7.201, 13.776], [8.416, 2.32, 7.26], [8.694, 1.788, 10.98], [4.051, 3.283, 9.305], [5.539, 1.998, 6.036], [4.389, 0.881, 5.765], [5.329, 5.458, 10.304], [0.378, 7.651, 10.286], [7.815, 1.397, 9.624], [3.386, 0.126, 6.807], [2.046, 1.974, 10.404], [0.89, 4.873, 9.865], [2.026, 5.938, 5.97], [1.371, 6.696, 14.396], [4.173, 0.188, 17.677], [6.702, 3.688, 8.949], [6.88, 1.986, 5.113], [7.811, 8.13, 5.348], [4.512, 8.522, 8.794], [0.859, 4.606, 8.266], [7.654, 1.456, 12.154], [8.888, 4.686, 11.847], [1.22, 8.806, 6.46], [9.326, 7.47, 10.789], [7.514, 4.568, 12.717], [9.922, 4.499, 5.723], [8.8, 5.603, 5.327], [1.813, 5.718, 7.571], [5.887, 7.891, 8.275], [2.979, 10.411, 13.346], [8.86, 5.927, 10.806], [8.392, 7.574, 14.694], [4.932, 5.23, 7.726], [3.539, 5.602, 5.504], [2.991, 6.426, 12.325], [9.111, 3.343, 10.955], [0.9, 5.006, 5.206], [5.121, 9.508, 9.957], [1.652, 8.423, 9.585], [8.162, 8.191, 9.869], [9.133, 8.132, 12.25], [4.967, 3.49, 5.812], [1.839, 7.519, 5.717], [8.326, 10.522, 18.154], [8.409, 1.913, 5.689], [7.998, 6.759, 7.564], [3.024, 1.074, 8.05], [6.292, 5.417, 22.314], [7.404, 3.667, 22.023], [1.938, 8.959, 18.076], [10.125, 0.164, 21.826], [5.32, 4.468, 17.881], [7.735, 1.918, 23.837], [6.096, 5.462, 20.124], [4.926, 1.914, 23.789], [10.124, 3.66, 21.822], [3.628, 0.164, 23.412], [0.558, 3.786, 18.243], [2.156, 0.163, 22.02], [7.406, 0.169, 22.024], [1.843, 1.834, 18.365], [1.04, 1.914, 22.303], [5.952, 7.24, 17.992], [1.042, 8.914, 22.305], [2.484, 8.915, 23.835], [2.483, 1.917, 23.828], [8.88, 3.664, 23.41], [1.042, 5.413, 22.304], [9.778, 3.596, 19.78], [8.697, 8.834, 19.985], [8.597, 7.429, 17.876], [6.293, 8.918, 22.312], [5.767, 10.524, 18.006], [9.939, 7.171, 19.701], [8.707, 1.858, 19.853], [4.876, 0.167, 21.829], [4.75, 3.807, 19.743], [2.124, 5.359, 18.64], [8.879, 0.166, 23.412], [7.737, 5.415, 23.84], [7.164, 8.884, 18.583], [10.178, 1.915, 23.782], [4.926, 5.416, 23.788], [2.154, 7.164, 22.022], [6.29, 1.917, 22.313], [3.548, 5.472, 20.081], [10.276, 4.88, 12.702], [3.629, 7.163, 23.414], [3.626, 3.664, 23.412], [9.824, 10.6, 19.723], [10.123, 7.163, 21.822], [4.926, 8.914, 23.785], [0.773, 5.443, 20.204], [2.483, 5.414, 23.834], [0.598, 0.184, 18.195], [6.035, 2.246, 19.822], [8.882, 7.165, 23.413], [7.736, 8.921, 23.839], [0.743, 1.92, 20.143], [2.936, 2.664, 15.399], [2.942, 3.335, 19.115], [4.875, 7.165, 21.829], [10.178, 5.412, 23.778], [4.875, 3.664, 21.83], [2.155, 3.666, 22.017], [10.178, 8.91, 23.781], [3.986, 3.966, 12.069], [0.803, 8.84, 20.038], [3.135, 7.34, 18.584], [0.926, 8.887, 16.314], [4.791, 7.067, 19.728], [8.529, 3.399, 17.856], [7.404, 7.168, 22.029], [7.223, 1.687, 18.298], [4.692, 5.279, 16.055], [1.206, 2.326, 16.403], [5.996, 8.707, 20.159], [0.707, 6.956, 18.075], [8.792, 5.409, 19.665], [3.142, 0.925, 14.567], [2.864, 4.77, 16.707], [6.591, 7.355, 12.545], [0.598, 4.97, 14.359], [7.186, 3.057, 14.719], [4.326, 0.088, 12.452], [7.362, 5.444, 17.96], [2.05, 4.412, 11.674], [6.697, 2.051, 16.379], [10.209, 5.148, 15.923], [6.198, 10.234, 11.655], [3.552, 9.439, 16.886], [10.107, 0.946, 10.932], [9.157, 2.863, 15.075], [4.695, 3.715, 14.874], [10.099, 3.373, 16.601], [3.732, 1.679, 17.091], [5.341, 5.603, 12.437], [2.789, 8.817, 13.641], [6.765, 5.119, 15.806], [10.119, 7.446, 16.049], [4.122, 6.627, 14.579], [3.09, 0.182, 18.949]]}, "run_times": ["melt and quench of 2 cells with the learned potential PET-MAD, 64 runs (167 atoms): 2,063 to 5,001 s each on 4 vCPUs (AMD EPYC, Intel Xeon).", "r²SCAN relaxation, 128 runs (167 atoms): 434 to 13,799 s each on 16 vCPUs (AMD EPYC, Intel Xeon).", "HSE06 single point, 4 runs (167 atoms): 563 to 1,136 s each on 16 vCPUs (AMD EPYC, Intel Xeon)."]}